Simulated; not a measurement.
{"formula": "C10H22Cl6Ga2Se2", "space_group": "P-1", "property": "Bader charges", "method": {"name": "r²SCAN+rVV10, with Bader's analysis of the density", "program": "our DFT code", "known_error": "In our tests on over 100 crystals, our DFT code's and VASP's mean charges of an element differed by 0.01 e in the median, and by about 0.3 e at most, in perchlorates, where our DFT code's match a calculation with all the electrons."}, "notes": ["Sites are numbered by element in the order of the structure's list, and are given only where an element's atoms differ by 0.05 e or more.", "A Bader charge is not an oxidation state: in a salt it's usually smaller, and in an alloy it also counts how the atoms share the space.", "Our own script averages the atoms' charges, and gives any maximum of the density on a bond between two like atoms of a non-metal or metalloid to those atoms.", "The remaining notes are on the crystal's structure and ground state.", "In a crystal of molecules, the gap in r²SCAN+rVV10 was typically 35 to 45% narrower than by G₀W₀ in our tests."], "values": {"mean_charges_e": {"Ga": 1.52, "C": -0.06, "H": 0.04, "Se": 0.19, "Cl": -0.61}, "charges_of_unlike_sites_e": {"C1": 0.03, "C2": -0.02, "C3": 0.04, "C4": -0.19, "C5": -0.17, "H1": 0.01, "H2": 0.02, "H3": -0.01, "H4": 0.02, "H5": 0.1, "H6": 0.02, "H7": 0.0, "H8": 0.07, "H9": 0.1, "H10": 0.08, "H11": 0.02}, "mean_basin_volumes_Å3": {"Ga": 11.5, "C": 9.1, "H": 6.5, "Se": 25.3, "Cl": 33.5}}, "structure": {"cell": {"a": 6.145, "b": 7.131, "c": 12.81, "alpha": 86, "beta": 85.42, "gamma": 66.68}, "sites": [["Ga", "2i", 0.2478, 0.4724, 0.1949], ["C", "2i", 0.3087, 0.951, 0.35], ["C", "2i", 0.3065, 0.7907, 0.5315], ["C", "2i", 0.4574, 0.8005, 0.4329], ["C", "2i", 0.4603, 0.9687, 0.2535], ["C", "2i", 0.4875, 0.0961, 0.0257], ["H", "2i", 0.173, 0.8998, 0.3281], ["H", "2i", 0.1738, 0.732, 0.5154], ["H", "2i", 0.212, 0.9423, 0.5633], ["H", "2i", 0.2147, 0.1012, 0.3833], ["H", "2i", 0.3489, 0.9136, 0.9426], ["H", "2i", 0.4156, 0.6906, 0.5921], ["H", "2i", 0.3997, 0.1549, 0.5481], ["H", "2i", 0.4145, 0.9635, 0.7319], ["H", "2i", 0.4183, 0.2325, 0.9743], ["H", "2i", 0.4443, 0.1776, 0.783], ["H", "2i", 0.4556, 0.3509, 0.5996], ["Se", "2i", 0.2501, 0.1439, 0.1452], ["Cl", "2i", 0.0569, 0.7115, 0.0821], ["Cl", "2i", 0.0802, 0.5254, 0.3507], ["Cl", "2i", 0.381, 0.5687, 0.814]], "relaxed_in": "r²SCAN+rVV10", "starting_structure": "a measured one from the Crystallography Open Database"}, "ground_state": {"method": "r²SCAN+rVV10", "program": "our DFT code", "energy_above_hull_meV_per_atom": 22, "magnetic_order": "none"}, "run_times": {"this_property": ["Our DFT code, r²SCAN+rVV10 single point with Bader charges (42 atoms, 90 k-points): 18 s on 16 vCPUs (AMD EPYC)."]}}